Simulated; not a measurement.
{"formula": "YbBr2", "space_group": "Pnnm", "property": "Bader charges", "method": {"name": "r²SCAN+rVV10, with Bader's analysis of the density", "program": "our DFT code", "known_error": "In our tests on over 100 crystals, our DFT code's and VASP's mean charges of an element differed by 0.01 e in the median, and by about 0.3 e at most, in perchlorates, where our DFT code's match a calculation with all the electrons."}, "notes": ["A Bader charge is not an oxidation state: in a salt it's usually smaller, and in an alloy it also counts how the atoms share the space.", "Our own script averages the atoms' charges, and gives any maximum of the density on a bond between two like atoms of a non-metal or metalloid to those atoms.", "The values leave out spin–orbit coupling.", "The remaining notes are on the crystal's structure and ground state.", "r²SCAN binds trivalent Yb too weakly, by about 0.6 eV for each Yb atom beyond its usual error, and divalent YbCl₂ by 0.4, in our tests against measurement.", "r²SCAN puts ytterbium's filled 4f states too high, so the real gap may be much wider than r²SCAN's.", "With spin–orbit coupling a gap in r²SCAN+rVV10 is usually too narrow, so it needn't be nearer the real one than the gap without."], "structure": {"cell": {"a": 6.481, "b": 6.925, "c": 4.243}, "sites": [["Yb", "2a", 0, 0, 0], ["Br", "4g", 0.2519, 0.3437, 0]], "relaxed_in": "r²SCAN+rVV10", "starting_structure": "a calculated one from the Materials Project"}, "values": {"mean_charges_e": {"Yb": 1.55, "Br": -0.78}, "mean_basin_volumes_Å3": {"Yb": 17.1, "Br": 38.9}}, "ground_state": {"method": "r²SCAN+rVV10", "program": "our DFT code", "energy_above_hull_meV_per_atom": 16, "magnetic_order": "none"}, "notes_on_the_results": {"notes": ["The remaining notes are on the crystal's structure and ground state.", "The crystal lies 16 meV per atom above another structure of this formula, one built by analogy with a form of YbI₂, in space group P-3m1."]}, "run_times": {"this_property": ["Our DFT code, r²SCAN+rVV10 single point with Bader charges (6 atoms, 192 k-points): 21 s on 4 vCPUs (AMD EPYC)."]}}